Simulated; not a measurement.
{"material": "Al₀.₄₃₇₅Ga₀.₅₆₂₅N/Al₀.₇₅Ga₀.₂₅N on AlN(0001)", "family": "junctions of wurtzite nitrides and oxides", "design": {"substrate": "AlN", "face": "0001", "first": "Al0.4375Ga0.5625N", "second": "Al0.75Ga0.25N"}, "junction": "Al₀.₄₃₇₅Ga₀.₅₆₂₅N/Al₀.₇₅Ga₀.₂₅N on AlN(0001)", "substrate": "AlN", "face": "0001", "method": "VASP. Each layer is strained to the substrate's lattice and relaxed in r²SCAN+rVV10. Its band edges are HSE06's, plus the shift that spin–orbit coupling gives the valence edge in r²SCAN. A superlattice of the two, relaxed in r²SCAN, lines them up. An alloy's conduction edge is the centre of its lowest unfolded valley.", "check_against_measurements": {"summary": "Against ten measured wurtzite junctions, all with GaN or ZnO as one side, changes in the barrier for holes were worse than predicting none. That comes from ScAlN on GaN, which missed a second-hand value (Jin et al., 2020, as quoted by Lonergan et al., 2026) by 0.79 eV. Our DFT code gives the same barrier within 0.01, and the cause is unchecked. Scandium was left out of these rules after that was seen. The other nine missed by 0.07 on average, where their measured barriers average only 0.11 and none is over 0.25, so they miss the bar too. Of four barriers for electrons, two came out at about half the measured value, and one at over twice it. Larger barriers are unchecked, and the gaps weren't scored.", "properties": {"barrier for electrons": {"bar": "missed, with only four measured junctions against the six needed, which were 0.18 eV off on barriers that average 0.33", "least_change_taken_as_resolved": "0.35 eV"}, "barrier for holes": {"bar": "missed, with an error in a change of 0.25 eV, or 0.09 without one junction with scandium, where predicting no change has 0.17 and the bar is half of that", "least_change_taken_as_resolved": "0.35 eV"}}, "failed": {"barrier for holes, counting one junction with scandium, which was then left out of the family": "an error in a change of 0.25 eV, against a bar of 0.09 and 0.17 for predicting no change"}}, "limits": "The atoms are at rest and the interfaces abrupt. Each layer is taken as coherent and uniform, whether or not it could be grown so. This method's gaps are mostly too small, by up to about 0.3 eV in cubic III–V compounds, 0.5 in cubic II–VI ones and 0.9 in ZnO, so it can close a narrow gap that is really open. On this polar face the layers' polarisation gives them fields. The barriers are the steps at the interfaces, without those. An alloy's small cell can split its top valence bands without any strain, which lifts its valence edge. The small cell also mixes the valleys, so the conduction edge can lie 0.3 eV above the cell's lowest level, and is then uncertain by about 0.1. The line-up is the mean over two cuts of the alloy's cell, of which the first is shown.", "definition": "A barrier is the step in energy that a carrier meets in passing from the first layer into the second, as the mean of the superlattice's two interfaces. For electrons it is the second layer's conduction edge less the first's, and for holes the first layer's valence edge less the second's.", "barriers_eV": {"HSE06": {"electrons": 0.428, "holes": 0.352}, "HSE06 with spin–orbit coupling": {"electrons": 0.428, "holes": 0.35}}, "alignment_as_calculated": "of type I, with both carriers in the first layer, though its smaller barrier is near enough to zero for the method's error to change the type", "fields_along_0001_in_the_superlattices_layers_MV_per_cm": [-2.1, 1.5], "first_layer": {"material": "Al0.4375Ga0.5625N", "cell": "one special quasirandom structure of 32 atoms", "unstrained_a_by_Vegards_law_A": 3.147, "mean_strain_in_plane_percent": -1.43, "strain_along_growth_axis_percent": 0.86, "mean_tensile_stress_in_plane_GPa": -6.8, "mean_bond_lengths_A": {"Al–N": 1.88, "Ga–N": 1.931}, "band_gap_eV": {"HSE06": 4.265, "HSE06 with spin–orbit coupling": 4.265}, "HSE06_valleys_above_conduction_edge_eV": {"Γ": [0.0], "U": [1.43, 1.43, 1.43], "K": [1.84], "M": [2.42, 2.45, 2.43]}, "r2SCAN_splitting_of_top_two_valence_bands_by_strain_and_the_cells_low_symmetry_eV": 0.019, "structure_before_relaxing": {"cell_A": [[6.204, 0.0, 0.0], [-3.102, 5.373, 0.0], [0.0, 0.0, 10.266]], "symbols": ["Al", "N", "Al", "N", "Ga", "N", "Ga", "N", "Al", "N", "Al", "N", "Ga", "N", "Ga", "N", "Ga", "N", "Ga", "N", "Al", "N", "Ga", "N", "Ga", "N", "Al", "N", "Ga", "N", "Al", "N"], "positions_A": [[-0.0, 1.791, 1.283], [-0.0, 1.791, 3.208], [1.551, 0.895, 3.85], [1.551, 0.895, 0.642], [-0.0, 1.791, 6.416], [-0.0, 1.791, 8.341], [1.551, 0.895, 8.983], [1.551, 0.895, 5.775], [-1.551, 4.477, 1.283], [-1.551, 4.477, 3.208], [-0.0, 3.582, 3.85], [-0.0, 3.582, 0.642], [-1.551, 4.477, 6.416], [-1.551, 4.477, 8.341], [-0.0, 3.582, 8.983], [-0.0, 3.582, 5.775], [3.102, 1.791, 1.283], [3.102, 1.791, 3.208], [4.653, 0.895, 3.85], [4.653, 0.895, 0.642], [3.102, 1.791, 6.416], [3.102, 1.791, 8.341], [4.653, 0.895, 8.983], [4.653, 0.895, 5.775], [1.551, 4.477, 1.283], [1.551, 4.477, 3.208], [3.102, 3.582, 3.85], [3.102, 3.582, 0.642], [1.551, 4.477, 6.416], [1.551, 4.477, 8.341], [3.102, 3.582, 8.983], [3.102, 3.582, 5.775]]}, "structure_after_relaxing": {"cell_A": [[6.204, 0.0, 0.0], [-3.102, 5.373, 0.0], [0.0, 0.0, 10.266]], "symbols": ["Al", "N", "Al", "N", "Ga", "N", "Ga", "N", "Al", "N", "Al", "N", "Ga", "N", "Ga", "N", "Ga", "N", "Ga", "N", "Al", "N", "Ga", "N", "Ga", "N", "Al", "N", "Ga", "N", "Al", "N"], "positions_A": [[0.005, 1.791, 1.303], [0.034, 1.807, 3.194], [1.549, 0.892, 3.833], [1.519, 0.875, 0.686], [0.009, 1.795, 6.4], [0.004, 1.795, 8.335], [1.555, 0.895, 8.999], [1.586, 0.912, 5.727], [-1.558, 4.476, 1.301], [-1.557, 4.477, 3.206], [-0.006, 3.58, 3.819], [-0.035, 3.564, 0.699], [-1.551, 4.477, 6.401], [-1.583, 4.459, 8.347], [-0.006, 3.583, 9.014], [-0.003, 3.583, 5.703], [3.1, 1.8, 1.299], [3.069, 1.814, 3.239], [4.655, 0.899, 3.855], [4.686, 0.917, 0.667], [3.093, 1.796, 6.402], [3.094, 1.831, 8.302], [4.646, 0.901, 8.983], [4.619, 0.913, 5.798], [1.562, 4.473, 1.297], [1.558, 4.439, 3.243], [3.109, 3.583, 3.849], [3.141, 3.601, 0.603], [1.551, 4.466, 6.41], [1.579, 4.454, 8.363], [3.105, 3.577, 8.979], [3.104, 3.543, 5.734]]}}, "second_layer": {"material": "Al0.75Ga0.25N", "cell": "one special quasirandom structure of 32 atoms", "unstrained_a_by_Vegards_law_A": 3.122, "mean_strain_in_plane_percent": -0.64, "strain_along_growth_axis_percent": 0.47, "mean_tensile_stress_in_plane_GPa": -2.9, "mean_bond_lengths_A": {"Al–N": 1.885, "Ga–N": 1.936}, "band_gap_eV": {"HSE06": 5.045, "HSE06 with spin–orbit coupling": 5.042}, "HSE06_valleys_above_conduction_edge_eV": {"Γ": [0.0], "U": [1.04, 1.05, 1.03], "K": [1.27], "M": [1.9, 1.92, 1.9]}, "r2SCAN_splitting_of_top_two_valence_bands_by_strain_and_the_cells_low_symmetry_eV": 0.013, "structure_before_relaxing": {"cell_A": [[6.204, 0.0, 0.0], [-3.102, 5.373, 0.0], [0.0, 0.0, 10.085]], "symbols": ["Al", "N", "Al", "N", "Al", "N", "Ga", "N", "Al", "N", "Ga", "N", "Al", "N", "Al", "N", "Al", "N", "Al", "N", "Al", "N", "Ga", "N", "Al", "N", "Al", "N", "Ga", "N", "Al", "N"], "positions_A": [[-0.0, 1.791, 1.261], [-0.0, 1.791, 3.152], [1.551, 0.895, 3.782], [1.551, 0.895, 0.63], [-0.0, 1.791, 6.303], [-0.0, 1.791, 8.194], [1.551, 0.895, 8.824], [1.551, 0.895, 5.673], [-1.551, 4.477, 1.261], [-1.551, 4.477, 3.152], [-0.0, 3.582, 3.782], [-0.0, 3.582, 0.63], [-1.551, 4.477, 6.303], [-1.551, 4.477, 8.194], [-0.0, 3.582, 8.824], [-0.0, 3.582, 5.673], [3.102, 1.791, 1.261], [3.102, 1.791, 3.152], [4.653, 0.895, 3.782], [4.653, 0.895, 0.63], [3.102, 1.791, 6.303], [3.102, 1.791, 8.194], [4.653, 0.895, 8.824], [4.653, 0.895, 5.673], [1.551, 4.477, 1.261], [1.551, 4.477, 3.152], [3.102, 3.582, 3.782], [3.102, 3.582, 0.63], [1.551, 4.477, 6.303], [1.551, 4.477, 8.194], [3.102, 3.582, 8.824], [3.102, 3.582, 5.673]]}, "structure_after_relaxing": {"cell_A": [[6.204, 0.0, 0.0], [-3.102, 5.373, 0.0], [0.0, 0.0, 10.094]], "symbols": ["Al", "N", "Al", "N", "Al", "N", "Ga", "N", "Al", "N", "Ga", "N", "Al", "N", "Al", "N", "Al", "N", "Al", "N", "Al", "N", "Ga", "N", "Al", "N", "Al", "N", "Ga", "N", "Al", "N"], "positions_A": [[0.001, 1.794, 1.264], [0.003, 1.752, 3.15], [1.551, 0.893, 3.774], [1.554, 0.898, 0.689], [0.001, 1.785, 6.287], [-0.001, 1.828, 8.176], [1.553, 0.898, 8.829], [1.551, 0.891, 5.681], [-1.554, 4.474, 1.252], [-1.586, 4.497, 3.14], [-0.002, 3.583, 3.773], [-0.003, 3.579, 0.644], [-1.557, 4.478, 6.299], [-1.554, 4.439, 8.198], [-0.007, 3.58, 8.833], [-0.033, 3.565, 5.714], [3.1, 1.797, 1.276], [3.099, 1.792, 3.172], [4.653, 0.896, 3.762], [4.65, 0.9, 0.701], [3.102, 1.793, 6.272], [3.102, 1.832, 8.163], [4.65, 0.906, 8.843], [4.654, 0.93, 5.659], [1.553, 4.471, 1.249], [1.585, 4.493, 3.144], [3.104, 3.582, 3.765], [3.105, 3.576, 0.64], [1.559, 4.478, 6.307], [1.553, 4.441, 8.259], [3.108, 3.578, 8.835], [3.137, 3.566, 5.654]]}}, "superlattice_before_relaxing": {"cell_A": [[6.204, 0.0, 0.0], [-3.102, 5.373, 0.0], [0.0, 0.0, 30.539]], "symbols": ["Al", "N", "Al", "N", "Ga", "N", "Ga", "N", "Al", "N", "Al", "N", "Ga", "N", "Ga", "N", "Ga", "N", "Ga", "N", "Al", "N", "Ga", "N", "Ga", "N", "Al", "N", "Ga", "N", "Al", "N", "Al", "N", "Al", "N", "Al", "N", "Al", "N", "Ga", "N", "Ga", "N", "Ga", "N", "Al", "N", "Al", "N", "Al", "N", "Al", "N", "Ga", "N", "Al", "N", "Ga", "N", "Al", "N", "Al", "N", "Al", "N", "Al", "N", "Al", "N", "Ga", "N", "Al", "N", "Al", "N", "Ga", "N", "Al", "N", "Al", "N", "Al", "N", "Al", "N", "Ga", "N", "Al", "N", "Al", "N", "Al", "N", "Al", "N"], "positions_A": [[0.005, 1.791, 1.303], [0.034, 1.807, 3.194], [1.549, 0.892, 3.833], [1.519, 0.875, 0.686], [0.009, 1.795, 6.4], [0.004, 1.795, 8.335], [1.555, 0.895, 8.999], [1.586, 0.912, 5.727], [-1.558, 4.476, 1.301], [-1.557, 4.477, 3.206], [-0.006, 3.58, 3.819], [-0.035, 3.564, 0.699], [-1.551, 4.477, 6.401], [-1.583, 4.459, 8.347], [-0.006, 3.583, 9.014], [-0.003, 3.583, 5.703], [3.1, 1.8, 1.299], [3.069, 1.814, 3.239], [4.655, 0.899, 3.855], [4.686, 0.917, 0.667], [3.093, 1.796, 6.402], [3.094, 1.831, 8.302], [4.646, 0.901, 8.983], [4.619, 0.913, 5.798], [1.562, 4.473, 1.297], [1.558, 4.439, 3.243], [3.109, 3.583, 3.849], [3.141, 3.601, 0.603], [1.551, 4.466, 6.41], [1.579, 4.454, 8.363], [3.105, 3.577, 8.979], [3.104, 3.543, 5.734], [0.005, 1.791, 11.569], [0.034, 1.807, 13.46], [1.549, 0.892, 14.099], [1.519, 0.875, 10.952], [-1.558, 4.476, 11.567], [-1.557, 4.477, 13.472], [-0.006, 3.58, 14.085], [-0.035, 3.564, 10.965], [3.1, 1.8, 11.565], [3.069, 1.814, 13.505], [4.655, 0.899, 14.121], [4.686, 0.917, 10.933], [1.562, 4.473, 11.563], [1.558, 4.439, 13.509], [3.109, 3.583, 14.115], [3.141, 3.601, 10.869], [0.001, 1.794, 16.664], [0.003, 1.752, 18.549], [1.551, 0.893, 19.173], [1.554, 0.898, 16.088], [0.001, 1.785, 21.686], [-0.001, 1.828, 23.575], [1.553, 0.898, 24.228], [1.551, 0.891, 21.08], [-1.554, 4.474, 16.651], [-1.586, 4.497, 18.539], [-0.002, 3.583, 19.172], [-0.003, 3.579, 16.043], [-1.557, 4.478, 21.698], [-1.554, 4.439, 23.597], [-0.007, 3.58, 24.232], [-0.033, 3.565, 21.113], [3.1, 1.797, 16.675], [3.099, 1.792, 18.571], [4.653, 0.896, 19.162], [4.65, 0.9, 16.1], [3.102, 1.793, 21.671], [3.102, 1.832, 23.562], [4.65, 0.906, 24.242], [4.654, 0.93, 21.058], [1.553, 4.471, 16.648], [1.585, 4.493, 18.543], [3.104, 3.582, 19.164], [3.105, 3.576, 16.039], [1.559, 4.478, 21.706], [1.553, 4.441, 23.658], [3.108, 3.578, 24.234], [3.137, 3.566, 21.054], [0.001, 1.794, 26.757], [0.003, 1.752, 28.643], [1.551, 0.893, 29.266], [1.554, 0.898, 26.182], [-1.554, 4.474, 26.744], [-1.586, 4.497, 28.632], [-0.002, 3.583, 29.265], [-0.003, 3.579, 26.137], [3.1, 1.797, 26.768], [3.099, 1.792, 28.665], [4.653, 0.896, 29.255], [4.65, 0.9, 26.193], [1.553, 4.471, 26.741], [1.585, 4.493, 28.636], [3.104, 3.582, 29.258], [3.105, 3.576, 26.133]]}, "superlattice_after_relaxing": {"cell_A": [[6.204, 0.0, 0.0], [-3.102, 5.373, 0.0], [0.0, 0.0, 30.539]], "symbols": ["Al", "N", "Al", "N", "Ga", "N", "Ga", "N", "Al", "N", "Al", "N", "Ga", "N", "Ga", "N", "Ga", "N", "Ga", "N", "Al", "N", "Ga", "N", "Ga", "N", "Al", "N", "Ga", "N", "Al", "N", "Al", "N", "Al", "N", "Al", "N", "Al", "N", "Ga", "N", "Ga", "N", "Ga", "N", "Al", "N", "Al", "N", "Al", "N", "Al", "N", "Ga", "N", "Al", "N", "Ga", "N", "Al", "N", "Al", "N", "Al", "N", "Al", "N", "Al", "N", "Ga", "N", "Al", "N", "Al", "N", "Ga", "N", "Al", "N", "Al", "N", "Al", "N", "Al", "N", "Ga", "N", "Al", "N", "Al", "N", "Al", "N", "Al", "N"], "positions_A": [[0.004, 1.783, 1.285], [0.034, 1.803, 3.186], [1.55, 0.892, 3.827], [1.515, 0.871, 0.638], [0.01, 1.793, 6.401], [0.004, 1.794, 8.344], [1.555, 0.894, 9.007], [1.587, 0.912, 5.728], [-1.558, 4.483, 1.295], [-1.556, 4.479, 3.205], [-0.007, 3.578, 3.812], [-0.035, 3.564, 0.707], [-1.552, 4.476, 6.398], [-1.583, 4.459, 8.354], [-0.006, 3.583, 9.018], [-0.002, 3.581, 5.704], [3.099, 1.791, 1.275], [3.069, 1.81, 3.227], [4.654, 0.9, 3.852], [4.688, 0.914, 0.624], [3.093, 1.795, 6.404], [3.095, 1.83, 8.312], [4.646, 0.9, 8.994], [4.619, 0.913, 5.803], [1.56, 4.479, 1.296], [1.556, 4.441, 3.246], [3.109, 3.58, 3.838], [3.139, 3.604, 0.619], [1.552, 4.464, 6.409], [1.581, 4.453, 8.371], [3.105, 3.576, 8.988], [3.105, 3.54, 5.732], [0.006, 1.793, 11.583], [0.035, 1.812, 13.479], [1.547, 0.892, 14.115], [1.52, 0.875, 10.97], [-1.555, 4.475, 11.582], [-1.554, 4.475, 13.496], [-0.005, 3.58, 14.121], [-0.035, 3.564, 10.977], [3.101, 1.8, 11.583], [3.07, 1.815, 13.533], [4.659, 0.9, 14.14], [4.687, 0.917, 10.953], [1.56, 4.471, 11.579], [1.556, 4.437, 13.534], [3.11, 3.586, 14.138], [3.142, 3.601, 10.886], [0.009, 1.791, 16.642], [0.006, 1.752, 18.53], [1.552, 0.894, 19.163], [1.551, 0.896, 16.014], [0.001, 1.786, 21.681], [-0.001, 1.829, 23.57], [1.553, 0.899, 24.23], [1.551, 0.892, 21.07], [-1.552, 4.482, 16.63], [-1.585, 4.501, 18.52], [-0.003, 3.583, 19.162], [-0.002, 3.581, 16.026], [-1.557, 4.479, 21.693], [-1.555, 4.44, 23.594], [-0.007, 3.58, 24.232], [-0.033, 3.566, 21.104], [3.093, 1.793, 16.647], [3.097, 1.791, 18.547], [4.653, 0.898, 19.147], [4.653, 0.898, 16.088], [3.103, 1.794, 21.666], [3.102, 1.834, 23.559], [4.649, 0.906, 24.244], [4.654, 0.933, 21.045], [1.553, 4.472, 16.642], [1.585, 4.494, 18.533], [3.106, 3.581, 19.149], [3.104, 3.581, 16.03], [1.56, 4.479, 21.7], [1.553, 4.441, 23.654], [3.108, 3.578, 24.237], [3.139, 3.566, 21.04], [0.0, 1.795, 26.766], [0.001, 1.756, 28.651], [1.547, 0.891, 29.275], [1.553, 0.898, 26.186], [-1.553, 4.473, 26.751], [-1.584, 4.495, 28.639], [-0.005, 3.582, 29.294], [-0.003, 3.579, 26.138], [3.099, 1.796, 26.78], [3.098, 1.792, 28.68], [4.655, 0.895, 29.268], [4.649, 0.9, 26.197], [1.551, 4.471, 26.751], [1.581, 4.492, 28.648], [3.104, 3.584, 29.272], [3.103, 3.575, 26.137]]}, "run_times": ["r²SCAN+rVV10 relaxation of a strained layer in VASP, 2 runs (32 atoms): 926 to 1,383 s each on 16 vCPUs (AMD EPYC, Intel Xeon).", "r²SCAN and HSE06 levels of a strained layer in VASP, 2 runs (32 atoms): 957 to 2,197 s each on 16 vCPUs (AMD EPYC, Intel Xeon).", "r²SCAN levels of a strained layer, without and with spin–orbit coupling, in VASP, 2 runs (32 atoms): 460 to 943 s each on 16 vCPUs (Intel Xeon).", "r²SCAN relaxation of the superlattice in VASP, 3 runs (96 atoms): 1,175 to 4,631 s each on 60 vCPUs (AMD EPYC)."]}